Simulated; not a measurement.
{"formula": "Fr2LiYbI6", "space_group": "Fm-3m", "property": "band gap", "method": {"name": "HSE06, without phonons or spin–orbit coupling", "program": "dft", "known_error": "We have no test on such magnets, and in our tests on 44 magnetic insulators of 3d metals HSE06 missed the measured gap by 0.7 eV on average."}, "notes": ["The least direct gap is taken within one spin.", "Spin–orbit coupling, which is left out, may narrow this gap.", "In our tests on 207 iodides, it took 0.2 eV off the gap in the median, and up to 0.5.", "HSE06 with spin–orbit coupling isn't set up here for magnets.", "The remaining notes are on the crystal's structure and ground state.", "Nearly all the compounds of Fr from which the hull is built are copies of like elements' compounds, so a missing competing phase is likelier than usual.", "r²SCAN binds trivalent Yb too weakly, by about 0.6 eV for each Yb atom beyond its usual error, and divalent YbCl₂ by 0.4, in our tests against measurement. It also puts Yb's filled 4f levels too high, which narrows the gap of a compound of divalent Yb or closes it.", "r²SCAN+rVV10 can give a metal moments that are too large, or that the real one lacks, and can choose the wrong order."], "caution": "The crystal's structure or ground state is in some doubt; see the notes after the results.", "structure": {"cell": {"a": 11.854}, "sites": [["Fr", "8c", 0.25, 0.25, 0.25], ["Li", "4a", 0, 0, 0], ["Yb", "4b", 0.5, 0.5, 0.5], ["I", "24e", 0.2479, 0, 0]], "relaxed_in": "r²SCAN+rVV10", "starting_structure": "a guess, made by putting other elements into another crystal's structure, with its cell estimated from like compounds, by learned potentials and a fit to DFT's volumes"}, "values": {"band_gap_eV": 1.23, "gap_type": "indirect", "valence_top_at": "Γ", "conduction_bottom_at": "L", "least_direct_gap_eV": 1.29, "least_direct_gap_at": "X", "band_gap_with_spin_orbit_eV": null, "sizes_of_the_largest_moments_within_atomic_spheres_μB": {"Yb": 0.96}}, "ground_state": {"method": "r²SCAN+rVV10", "program": "dft", "energy_above_hull_meV_per_atom": 0, "band_gap_eV": 0.0, "band_gap_with_spin_orbit_eV": 0.0, "magnetic_order": "ferromagnetic", "kind_of_order_is_decided_in_this_method": false}, "notes_on_the_results": {"notes": ["Both edges belong to the minority spin.", "The structure was relaxed as a metal's, since r²SCAN+rVV10 leaves it no gap.", "The remaining notes are on the crystal's structure and ground state.", "The magnetic order is undecided, since the lowest states are too close to rank with confidence. The spins lie 8.3 Å or more apart and hardly couple, so they would be paramagnetic at all but the lowest temperatures.", "A distortion to a lower symmetry strains the crystal by up to 1.0%, which is averaged out in the structure that is given.", "With an open 4f shell on Yb, the crystal may really have a gap: in our tests r²SCAN left none in NaYbS₂, to which HSE06 gave 2.2 eV."]}, "run_times": {"this_property": ["HSE06 single point with band energies, 2 runs (10 atoms, 16 k-points, spin-polarised): 3.1 min (bands at 2 k-points) and 8.5 min (bands at 6 k-points) on 32 vCPUs (Intel Xeon)."]}}